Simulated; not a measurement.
{"formula": "Ta3W(PO4)6", "space_group": "R3", "property": "effective masses", "method": {"name": "r²SCAN+U without spin–orbit coupling or phonons, as the bare bands' conductivity masses, averaged over each edge's carriers at 300 K", "program": "The DFT code and BoltzTraP2 26.3.1"}, "notes": ["A carrier's mass is the harmonic mean over directions.", "The distance to the next band is the least at one k-point, among the states within 0.1 eV of the edge.", "A density-of-states mass is that of one band with both spins which would hold as many carriers.", "Spin–orbit coupling on its heavy atoms can change the masses markedly.", "The moments are held in their order, which a real crystal may have lost at 300 K. Another order, even of nearly the same energy, can halve or double a heavy mass.", "Values are capped at 50 mₑ. A heavier mass is only rough, and the interpolation's noise can make it far too light.", "These masses can depend strongly on the U, and with the same U two codes differed by a quarter in one of our tests. Real carriers in such a crystal may hop as small polarons, which are left out.", "Coordinates of k are in the reciprocal axes of the conventional cell.", "The remaining notes are on the crystal's structure and ground state.", "The gap in r²SCAN+U may be too narrow, but a U on Mo or W can also open a gap in a crystal that is really a metal.", "The magnetic orders were compared without spin–orbit coupling, which is strong on W, and can change which is lowest.", "r²SCAN+U can choose the wrong magnetic order, or give one to a crystal that really has none."], "caution": "Some of these results are doubtful; see the notes after them.", "values": {"electron_mass_mₑ": 6.1, "electron_masses_by_direction_mₑ": {"in the ab plane": 6.1, "along c": 6.1}, "electron_density_of_states_mass_mₑ": 6.4, "effective_density_of_conduction_states_at_300_K_per_cm3": 4e+20, "conduction_bottom_at": "zone-boundary point k = (0, 0, 1.5)", "distance_to_the_next_conduction_band_of_its_spin_eV": 0.0, "distance_to_the_conduction_bottom_of_the_other_spin_eV": 0.02, "hole_mass_mₑ": "over 50", "hole_masses_by_direction_mₑ": {"in the ab plane": "over 50", "along c": "over 50"}, "hole_density_of_states_mass_mₑ": 17, "effective_density_of_valence_states_at_300_K_per_cm3": 1.8e+21, "valence_top_at": "zone-boundary point k = (0, 0, 1.5)", "distance_to_the_next_valence_band_of_its_spin_eV": 0.0, "distance_to_the_valence_top_of_the_other_spin_eV": 2.67}, "structure": {"cell": {"a": 8.679, "c": 22.36}, "sites": [["Ta", "3a", 0, 0, 0], ["Ta", "3a", 0, 0, 0.2151], ["Ta", "3a", 0, 0, 0.4986], ["W", "3a", 0, 0, 0.7143], ["P", "9b", 0.0048, 0.7208, 0.1067], ["P", "9b", 0.0508, 0.3823, 0.2747], ["O", "9b", -0.004, 0.1867, 0.2622], ["O", "9b", 0.0213, 0.1949, 0.5513], ["O", "9b", 0.0509, 0.847, 0.0526], ["O", "9b", 0.0583, 0.8369, 0.7679], ["O", "9b", 0.1715, 0.444, 0.3277], ["O", "9b", 0.1494, 0.6604, 0.8299], ["O", "9b", 0.1762, 0.4576, 0.6185], ["O", "9b", 0.1611, 0.685, 0.1147]], "relaxed_in": "r²SCAN+U (U = 3 eV on W)", "starting_structure": "a guess, made by putting other elements into a known structure and scaling its cell"}, "ground_state": {"method": "r²SCAN+U", "program": "dft", "energy_above_hull_meV_per_atom": 0, "magnetic_order": "ferromagnetic", "kind_of_order_is_decided_in_this_method": false}, "notes_on_the_results": {"notes": ["Holes, whose edge lies at the zone-boundary point k = (0, 0, 1.5): 180 mₑ in the ab plane and 51 along c, with a harmonic mean of 97. Their density-of-states mass, that of one band with both spins which would hold as many carriers as all their valleys do, is 17.1 mₑ. At the edge's own wavevector, the next band of its spin lies 0.02 eV lower. Among the states within 0.1 eV of the edge, that vertical distance falls to zero. The other spin's edge lies about 2.67 eV lower.", "The remaining notes are on the crystal's structure and ground state.", "The magnetic order is undecided, since the lowest states are too close to rank with confidence. The spins lie 8.7 Å or more apart and hardly couple, so they would be paramagnetic at all but the lowest temperatures."], "on_the_method": {"known_error": "We have no test on magnets or on bands as narrow as its electrons' and holes', whose masses depend strongly on the functional and the U, and whose real carriers often hop as small polarons."}}, "run_times": {"this_property": ["r²SCAN+U single point with band energies, 5 runs (34 atoms, 98 k-points, spin-polarised): from 45 s (bands at 26 k-points) to 6.2 min (bands at 320 k-points) on 16 vCPUs (AMD EPYC), summing to 15 min.", "BoltzTraP2, band interpolation and Boltzmann transport (34 atoms, 15 bands, 198 irreducible k-points): 5 s on 4 vCPUs (AMD EPYC).", "Together these used 4.0 vCPU-hours."]}}